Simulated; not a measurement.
{"formula": "Co9Se8", "space_group": "Fm-3m", "property": "magnetic moments under pressure", "method": {"name": "r²SCAN, from cells of slightly less and more volume with the shape and atoms relaxed, at 0 K", "program": "dft", "known_error": "In our tests of r²SCAN on three strongly magnetic metals, the net moment's fall with pressure was within 12% of the measured one in two of them, but three times too small in YFe₂, and in 29 crystals whose d ln m/d ln V was 1 or more, another meta-GGA found no magnetic order in half, and typically differed by a factor of two in the rest."}, "notes": ["The remaining notes are on the crystal's structure and ground state.", "r²SCAN can give a metal moments that are too large, or that the real one lacks, and can choose the wrong order.", "r²SCAN puts the magnetic metals Cr, Fe and Co too low in energy beside many of their compounds, so this crystal's energy above the hull may be too high."], "caution": "The crystal's structure or ground state is in some doubt; see the notes after the results.", "structure": {"cell": {"a": 10.42}, "sites": [["Co", "4a", 0, 0, 0], ["Co", "32f", 0.378, 0.378, 0.378], ["Se", "8c", 0.25, 0.25, 0.25], ["Se", "24e", 0.2358, 0, 0]], "relaxed_in": "r²SCAN", "starting_structure": "a calculated one from the Materials Project"}, "values": {"log_moment_slope_with_log_volume": 3.89, "hydrostatic_bulk_modulus_GPa": 51.1}, "ground_state": {"method": "r²SCAN", "program": "dft", "energy_above_hull_meV_per_atom": 88, "magnetic_order": "ferrimagnetic", "kind_of_order_is_decided_in_this_method": false}, "notes_on_the_results": {"notes": ["With 2% less and more volume (steps of 0.02 in ln V), and the shape and atoms relaxed, in the same magnetic order, the pressure changes by +1.03 and −1.01 GPa, which is a bulk modulus of 51.1 GPa.", "The integral of the spin density's size, which is 0.73 μB per atom, changes by −8.40% when squeezed and by +7.16% when stretched, so d ln m/d ln V is 3.89. The net moment changes by −0.050 and −0.090 μB per formula unit.", "The remaining notes are on the crystal's structure and ground state.", "The magnetic order is undecided, since the lowest states are too close to rank with confidence.", "In its magnetic order, a distortion strains the crystal by up to 0.5% and shifts atoms by up to 0.02 Å, which is averaged out in the structure that is given."]}, "run_times": {"this_property": ["r²SCAN relaxation in a fixed cell, 8 runs (17 atoms, 300 k-points, spin-polarised): from 58 s (2 steps) to 96 s (5 steps) on 16 vCPUs (AMD EPYC), summing to 10 min."]}}